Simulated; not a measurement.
{"material": "Lu3Os", "space_group": "Pnma (62)", "method": "Plane-wave PAW DFT in our DFT code, on a perfect, fully ordered crystal, which may really be disordered, or stable only at another pressure or temperature. The main method, r²SCAN, relaxed it at 0 K within its space group, and searched its primitive cell for a lower electronic or magnetic state. Its Fermi surface is in r²SCAN, PBEsol, LAK (the meta-GGA of Lebeda, Aschebrock and Kümmel), HSE06 and r²SCAN with spin–orbit coupling, all from that structure and any moments, with no further search. Spin–orbit coupling is left out unless it's named. The interpolated bands were cut into sheets at a row of energies, for a thermal mean at 295 K, and Chambers's formula was summed over the electrons' semiclassical orbits on them, without magnetic breakdown. Except in any section on phonons, the scattering isn't calculated. Every state is assumed to have either the same mean free path λ or the same relaxation time, whose size then cancels from the weak-field Hall coefficient. In r²SCAN, PBEsol, LAK, HSE06 and r²SCAN with spin–orbit coupling the sheets are the program's coarser ones, since the run with the usual ones failed. The Hall tensors for assumed scattering in r²SCAN, PBEsol, LAK, HSE06 and r²SCAN with spin–orbit coupling, at 295 K, and any bands' parts of them, come instead from further runs, in which our own code summed the weak-field limit of Chambers's formula over the sheets' triangles, with no orbits. Those sheets were cut at the usual accuracy, though in PBEsol, LAK, HSE06 and r²SCAN with spin–orbit coupling without the program's optional refinement.", "definitions": "The Hall tensor R is that of E = (R B) × J, and is negative for electrons. Its mean is a third of its trace. The Hall density is 1/|eR|, from that mean, and counts the carriers only for a single round pocket. ρλ is the resistivity times an equal path, and its mean is that of the mean conductivity. The Hall mobility is the size of the mean R over the mean resistivity, so in an anisotropic metal it mixes directions. It's left out where the anisotropy is extreme, or puts it above the mobility for every choice of axes. The ballistic conductance is per area of the named plane. x lies along a, y in the plane of a and b, and z at right angles to both.", "tests": "Our tests, as shares of a Hall tensor's largest component (or of 0.5e-10 m³/C, if that is more), for assumed scattering: in the main method, finer meshes and sheets moved about 4,000 metals' tensors at 0 K by a median 0.3%, about one in 100 by over 10%, and the worst by 56%. Our own sum over the triangles stands in for the orbits where the usual sheets failed, where ρλ differs over tenfold between directions, or where the tensors at 0 and 295 K lie very far apart. In PBEsol, VASP with BoltzTraP2 repeated 131 cells of up to 8 atoms within a median 2.5% for equal paths and 5% for equal times, though a tenth were over about 20% off, and the worst 73%. The finer settings moved the mean transverse magnetoresistance at 100 T nm by a median 0.3% of itself and up to 20%, where it's over 0.001%. HSE06's k-mesh is twice as coarse as the others', and neither it nor the phonons' meshes were tested.", "lab_check": "Our Hall coefficients missed their lab check, which was fixed beforehand for equal paths. In 15 nonmagnetic compounds at room temperature, two of them silicides and none an aluminide, the main method's differed from the measured ones by a median 59%, with one sign wrong, and 5 of 14 elements' signs were wrong too. For equal times the compounds' differed by 57%, with no sign wrong. With the phonons' own scattering they differed by 39%, with no sign wrong, in the 14 that gave a value. Most of the measurements are of films or were read off figures, and three doubtful ones were left out. Other studies of three of our worst misses, which we looked for only afterwards, differ from those used by up to tenfold and lie nearer to ours, so these figures may overstate our errors up to twofold.", "series": ["Crystals in Pnma with 4 Os and 4+8 X in the primitive cell: Hall coefficients", "Crystals in Pnma with 4+8 Lu and 4 X in the primitive cell: Hall coefficients"], "doubts": ["Some of these results are doubtful; see the notes after them."], "with_the_phonons'_scattering": "Its phonons weren't calculated, so its stability is unchecked too.", "Hall_coefficient_at_295_K_for_assumed_scattering_1e-10_m3_C": {"r²SCAN": {"equal_mean_free_paths": {"field along a": -5.12, "field along b": -13.3, "field along c": -3.76, "mean": -7.39}, "equal_relaxation_times": {"field along a": -3.97, "field along b": -10.1, "field along c": -5.49, "mean": -6.51}}, "PBEsol": {"equal_mean_free_paths": {"field along a": -4.28, "field along b": -11.0, "field along c": -4.11, "mean": -6.48}, "equal_relaxation_times": {"field along a": -3.93, "field along b": -9.42, "field along c": -6.21, "mean": -6.52}}, "LAK": {"equal_mean_free_paths": {"field along a": -5.52, "field along b": -15.4, "field along c": -3.7, "mean": -8.2}, "equal_relaxation_times": {"field along a": -4.56, "field along b": -12.0, "field along c": -4.41, "mean": -7.0}}, "HSE06": {"equal_mean_free_paths": {"field along a": -5.4, "field along b": -15.7, "field along c": -5.17, "mean": -8.76}, "equal_relaxation_times": {"field along a": -3.54, "field along b": -12.0, "field along c": -5.8, "mean": -7.11}}, "r²SCAN with spin–orbit coupling": {"equal_mean_free_paths": {"field along a": -3.76, "field along b": -17.9, "field along c": -3.95, "mean": -8.55}, "equal_relaxation_times": {"field along a": -3.6, "field along b": -15.6, "field along c": -3.02, "mean": -7.42}}}, "its_mean_for_equal_paths": {"sign": "All 5 methods with a value have it negative, though they share that assumption.", "range_across_methods_1e-10_m3_C": 2.28, "as_percent_of_their_mean_size": 29.0}, "from_that_mean": {"r²SCAN": {"sign": "as of electrons", "Hall_density_1e22_per_cm3": 0.844, "Hall_density_per_atom": 0.206, "Hall_mobility_for_each_nm_of_path_cm2_V_s": 2.2}, "PBEsol": {"sign": "as of electrons", "Hall_density_1e22_per_cm3": 0.964, "Hall_density_per_atom": 0.235, "Hall_mobility_for_each_nm_of_path_cm2_V_s": 1.99}, "LAK": {"sign": "as of electrons", "Hall_density_1e22_per_cm3": 0.761, "Hall_density_per_atom": 0.185, "Hall_mobility_for_each_nm_of_path_cm2_V_s": 2.38}, "HSE06": {"sign": "as of electrons", "Hall_density_1e22_per_cm3": 0.713, "Hall_density_per_atom": 0.173, "Hall_mobility_for_each_nm_of_path_cm2_V_s": 2.45}, "r²SCAN with spin–orbit coupling": {"sign": "as of electrons", "Hall_density_1e22_per_cm3": 0.73, "Hall_density_per_atom": 0.178, "Hall_mobility_for_each_nm_of_path_cm2_V_s": 2.17}}, "by_band_in_r²SCAN_for_equal_paths": {"about": "The bands near the Fermi level, upwards in energy, but for those with next to no part. Two that a screw axis sticks together on a face of the zone count as one.", "bands": [{"percent_of_the_conductivity": 0.0, "part_of_the_mean_Hall_coefficient_1e-10_m3_C": 0.012}, {"percent_of_the_conductivity": 45.6, "part_of_the_mean_Hall_coefficient_1e-10_m3_C": 10.4}, {"percent_of_the_conductivity": 54.3, "part_of_the_mean_Hall_coefficient_1e-10_m3_C": -17.8}, {"percent_of_the_conductivity": 0.0, "part_of_the_mean_Hall_coefficient_1e-10_m3_C": -0.005}]}, "magnetoresistance": {"about": "The rise of the resistivity in a field, in % and to no finer than 0.001, for equal paths. It depends only on the field times the path. A mean is over fields and currents along x, y and z. These values have no lab check.", "transverse_mean": {"r²SCAN": {"100 T nm": 3.6, "1000 T nm": 88.0}, "PBEsol": {"100 T nm": 3.3, "1000 T nm": 86.0}, "LAK": {"100 T nm": 3.9, "1000 T nm": 91.0}, "HSE06": {"100 T nm": 3.9, "1000 T nm": 95.0}, "r²SCAN with spin–orbit coupling": {"100 T nm": 3.9, "1000 T nm": 110.0}}, "longitudinal_mean": {"r²SCAN": {"100 T nm": 2.1, "1000 T nm": 43.0}, "PBEsol": {"100 T nm": 1.9, "1000 T nm": 43.0}, "LAK": {"100 T nm": 2.1, "1000 T nm": 42.0}, "HSE06": {"100 T nm": 2.1, "1000 T nm": 43.0}, "r²SCAN with spin–orbit coupling": {"100 T nm": 1.6, "1000 T nm": 35.0}}, "in_r²SCAN_at_100_T_nm": {"field along x": {"current along x": 2.4, "current along y": 3.8, "current along z": 4.7}, "field along y": {"current along x": 4.1, "current along y": 1.8, "current along z": 3.0}, "field along z": {"current along x": 3.6, "current along y": 2.5, "current along z": 2.0}}}, "Fermi_surface": {"r²SCAN": {"rho_lambda_1e-16_ohm_m2": {"along a": 38.2, "along b": 29.3, "along c": 34.5, "mean": 33.6}, "mean_speed_1e5_m_s": 2.84, "ballistic_conductance_1e15_S_m2": {"(001)": 0.222, "(100)": 0.205, "(010)": 0.25, "(110)": 0.222, "(101)": 0.218, "(011)": 0.225, "(111)": 0.219}}, "PBEsol": {"rho_lambda_1e-16_ohm_m2": {"along a": 34.4, "along b": 30.7, "along c": 32.6, "mean": 32.5}, "mean_speed_1e5_m_s": 2.69, "ballistic_conductance_1e15_S_m2": {"(001)": 0.234, "(100)": 0.222, "(010)": 0.243, "(110)": 0.231, "(101)": 0.23, "(011)": 0.231, "(111)": 0.229}}, "LAK": {"rho_lambda_1e-16_ohm_m2": {"along a": 41.3, "along b": 28.2, "along c": 36.4, "mean": 34.4}, "mean_speed_1e5_m_s": 2.93, "ballistic_conductance_1e15_S_m2": {"(001)": 0.211, "(100)": 0.193, "(010)": 0.253, "(110)": 0.216, "(101)": 0.208, "(011)": 0.221, "(111)": 0.212}}, "HSE06": {"rho_lambda_1e-16_ohm_m2": {"along a": 42.4, "along b": 28.8, "along c": 38.8, "mean": 35.7}, "mean_speed_1e5_m_s": 3.36, "ballistic_conductance_1e15_S_m2": {"(001)": 0.201, "(100)": 0.188, "(010)": 0.248, "(110)": 0.21, "(101)": 0.2, "(011)": 0.211, "(111)": 0.204}}, "r²SCAN with spin–orbit coupling": {"rho_lambda_1e-16_ohm_m2": {"along a": 43.7, "along b": 35.0, "along c": 40.5, "mean": 39.4}, "mean_speed_1e5_m_s": 2.28, "ballistic_conductance_1e15_S_m2": {"(001)": 0.187, "(100)": 0.176, "(010)": 0.209, "(110)": 0.188, "(101)": 0.187, "(011)": 0.192, "(111)": 0.187}}}, "at_0_K": {"Hall_coefficient_1e-10_m3_C": {"r²SCAN": {"equal_mean_free_paths": {"field along a": -7.67, "field along b": -17.8, "field along c": -4.25, "mean": -9.9}, "equal_relaxation_times": {"field along a": -5.02, "field along b": -11.3, "field along c": -5.96, "mean": -7.42}}}, "largest_change_of_a_component_with_finer_meshes_and_sheets_in_r²SCAN": {"equal_mean_free_paths": {"1e-10_m3_C": 0.029, "percent_of_the_largest_component": 0.2}, "equal_relaxation_times": {"1e-10_m3_C": 0.037, "percent_of_the_largest_component": 0.3}}}, "copper_calculated_likewise": {"Hall_coefficient_at_295_K_1e-10_m3_C": {"with_the_phonons'_scattering": {"r²SCAN": -0.399, "PBEsol": -0.389, "RPBE": -0.477}, "equal_mean_free_paths": {"r²SCAN": -0.357, "PBEsol": -0.358, "LAK": -0.35, "HSE06": -0.375}, "equal_relaxation_times": {"r²SCAN": -0.452, "PBEsol": -0.453, "LAK": -0.444, "HSE06": -0.472}}, "transverse_magnetoresistance_at_100_T_nm_percent": {"r²SCAN": 0.027, "PBEsol": 0.027, "LAK": 0.027, "HSE06": 0.028}}, "structure_in_r²SCAN": {"conventional_cell": {"lengths_A": [7.2664, 8.7486, 6.1276], "angles_deg": [90.0, 90.0, 90.0]}, "primitive_vectors_A": [[7.2664, 0.0, 0.0], [0.0, 8.7486, 0.0], [0.0, 0.0, 6.1276]], "fractional_sites": [["Lu", 0.0384, 0.25, 0.124], ["Lu", 0.4616, 0.75, 0.624], ["Lu", 0.9616, 0.75, 0.876], ["Lu", 0.5384, 0.25, 0.376], ["Lu", 0.1747, 0.0614, 0.6656], ["Lu", 0.3253, 0.9386, 0.1656], ["Lu", 0.8253, 0.5614, 0.3344], ["Lu", 0.6747, 0.4386, 0.8344], ["Lu", 0.8253, 0.9386, 0.3344], ["Lu", 0.6747, 0.0614, 0.8344], ["Lu", 0.1747, 0.4386, 0.6656], ["Lu", 0.3253, 0.5614, 0.1656], ["Os", 0.3823, 0.25, 0.9634], ["Os", 0.1177, 0.75, 0.4634], ["Os", 0.6177, 0.75, 0.0366], ["Os", 0.8823, 0.25, 0.5366]]}, "notes_on_the_results": {"doubts": ["In HSE06 the program warned of a possible lower state, with a gap or unpaired spins, though true metals can get that warning too. None was searched for."]}, "run_times": ["r²SCAN relaxation of the crystal, with a search for lower electronic states, in our DFT code (16 atoms): 972 s on 32 vCPUs (Intel Xeon).", "r²SCAN Fermi sheets at 295 K, with their orbits in a magnetic field, in our DFT code, in which at least one calculation stopped for want of memory: 600 s on 16 vCPUs (Intel Xeon).", "r²SCAN Fermi sheets at 295 K, with their orbits in a magnetic field, in our DFT code (16 atoms): 194 s on 16 vCPUs (Intel Xeon).", "r²SCAN Fermi sheets at 0 K, with their orbits in a magnetic field, in our DFT code, 2 runs (16 atoms): 149 to 184 s each on 16 vCPUs (AMD EPYC, Intel Xeon).", "PBEsol Fermi sheets at 295 K, with their orbits in a magnetic field, in our DFT code, in which at least one calculation stopped for want of memory: 546 s on 16 vCPUs (Intel Xeon).", "PBEsol Fermi sheets at 295 K, with their orbits in a magnetic field, in our DFT code (16 atoms): 120 s on 16 vCPUs (AMD EPYC).", "LAK Fermi sheets at 295 K, with their orbits in a magnetic field, in our DFT code, in which at least one calculation stopped for want of memory: 491 s on 16 vCPUs (AMD EPYC).", "LAK Fermi sheets at 295 K, with their orbits in a magnetic field, in our DFT code (16 atoms): 286 s on 16 vCPUs (AMD EPYC).", "HSE06 Fermi sheets at 295 K, with their orbits in a magnetic field, in our DFT code, in which at least one calculation stopped for want of memory: 1,275 s on 16 vCPUs (AMD EPYC 9755).", "HSE06 Fermi sheets at 295 K, with their orbits in a magnetic field, in our DFT code (16 atoms): 253 s on 16 vCPUs (AMD EPYC).", "r²SCAN with spin–orbit coupling Fermi sheets at 295 K, with their orbits in a magnetic field, in our DFT code, in which at least one calculation stopped for want of memory: 1,406 s on 16 vCPUs (Intel Xeon).", "r²SCAN with spin–orbit coupling Fermi sheets at 295 K, with their orbits in a magnetic field, in our DFT code (16 atoms): 672 s on 16 vCPUs (Intel Xeon).", "r²SCAN Fermi sheets at 295 K, for the sum over their triangles, in our DFT code (16 atoms): 1,574 s on 16 vCPUs (Intel Xeon).", "PBEsol Fermi sheets at 295 K, for the sum over their triangles, in our DFT code (16 atoms): 143 s on 16 vCPUs (AMD EPYC).", "LAK Fermi sheets at 295 K, for the sum over their triangles, in our DFT code (16 atoms): 386 s on 16 vCPUs (Intel Xeon).", "HSE06 Fermi sheets at 295 K, for the sum over their triangles, in our DFT code (16 atoms): 397 s on 16 vCPUs (AMD EPYC).", "r²SCAN with spin–orbit coupling Fermi sheets at 295 K, for the sum over their triangles, in our DFT code (16 atoms): 418 s on 16 vCPUs (AMD EPYC)."]}